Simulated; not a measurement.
{"formula": "GdAlO3", "space_group": "Pnma", "property": "relaxed structure and formation energy", "method": {"name": "r²SCAN", "program": "dft", "known_error": "On oxides and halides in our tests, it missed measured formation enthalpies by 0.07 eV per atom and volumes by 1% on average. Its competing phases and elements may have used one too. Put on one zero, their energies agreed within 0.13 meV per atom in nine of ten, but about one magnetic run in fifty ended in another state."}, "notes": ["A learned potential took the relaxation's first steps, and DFT finished it. No distortion of lower symmetry was looked for, except any that an order of spins or orbitals brings, so the crystal may be unstable against one.", "The hull is built from a list of measured and predicted phases of these elements, in the same method. Most of those were relaxed by a learned potential and then loosely by DFT, which in a few left the potential's cell as it was.", "A label such as O1 counts that element's sites, in the structure's order.", "The formation energy is relative to ferromagnetic hcp Gd, fcc Al and O₂ molecules.", "The gap in r²SCAN is typically 20 to 30% too narrow, by our tests.", "r²SCAN can choose the wrong magnetic order, or give one to a crystal that really has none."], "values": {"formation_energy_eV_per_atom": -3.579, "energy_above_hull_meV_per_atom": 0, "cohesive_energy_eV_per_atom": 6.81, "band_gap_eV": 4.82, "gap_is_direct": false, "least_direct_gap_eV": 4.86, "density_g_per_cm3": 7.44, "volume_Å3_per_atom": 10.37, "magnetic_order": "antiferromagnetic", "kind_of_order_is_decided_in_this_method": true, "net_moment_μB_per_formula_unit": 0.0, "dimensions_of_bonding": 3, "is_polar": false, "nearest_neighbours_Å": {"Al–O": 1.9, "Gd–O": 2.3}, "neighbours": {"Gd": "10 O (8 at 2.30 to 2.62 and 2 at 2.98 Å) [2 more O at 3.16 Å]", "Al": "6 O (4 at 1.90 and 2 at 1.91 Å) [AlO₆ octahedron]", "O1": "2 Al at 1.90 Å (156° apart) and 4 Gd (1 at 2.30, 1 at 2.40 and 2 at 2.98 Å)", "O2": "2 Al at 1.90 and 1.91 Å (156° apart) and 3 Gd (1 at 2.33, 1 at 2.50 and 1 at 2.62 Å)"}, "shortest_distances_of_other_pairs_Å": {"Gd–Al": 3.07, "Gd–Gd": 3.67, "Al–Al": 3.72}, "lowest_mixture_of_other_formulas": [{"formula": "Gd3Al5O12", "space_group": "Ia-3d", "share_of_atoms": 0.8, "formation_energy_eV_per_atom": -3.519, "structure_is_from": "the Materials Project"}, {"formula": "Gd2O3", "space_group": "Ia-3", "share_of_atoms": 0.2, "formation_energy_eV_per_atom": -3.722, "structure_is_from": "the Materials Project"}], "energy_above_that_mixture_meV_per_atom": -19}, "measured": ["Measured at 295 K: a = 5.305 Å, b = 7.449 Å and c = 5.254 Å (Acta Crystallographica C, 2004; COD 2014561). The relaxed volume is 0.2% smaller. In the measured cell, the relaxed fractional coordinates put every atom within 0.02 Å of its measured place.", "The measured magnetic order is antiferromagnetic, in a G-type pattern, down to 0.6 K, by magnetisation measurements, on a single crystal (Cashion et al., Journal of Applied Physics, 1968).", "The measured Néel temperature is 3.87 K (quoted by Li et al., Materials, 2025).", "The measured Weiss temperature is −4.8 K (quoted by Raju et al., arXiv:cond-mat/9906043, 1999).", "The measured bulk modulus is 191 GPa, from the cell's volume under pressure (quoted by Ardit, Journal of Physics and Chemistry of Solids, 2015).", "The measured lowest 4f–5d absorption of dilute Ce³⁺ in this crystal is 4.09 eV (assessed by Dorenbos, Journal of Materials Chemistry C, 2023).", "The measured Stokes shift of dilute Ce³⁺ in this crystal is 0.37 eV (assessed by Dorenbos, Journal of Materials Chemistry C, 2023).", "The measured higher 5d–4f emission band of dilute Ce³⁺ in this crystal is 3.72 eV, as the absorption less the Stokes shift (assessed by Dorenbos, Journal of Materials Chemistry C, 2023).", "A real order can be non-collinear, or repeat over a longer distance than any of the few arrangements that are calculated.", "Measured: density 7.44 g/cm³ (perovskite, from unit-cell volume).", "Measured: density 7.4 g/cm³ (perovskite, theoretical full density).", "Measured: formation enthalpy -1785 kJ/mol (perovskite, 298 K).", "Measured: formation enthalpy -1785 kJ/mol, or -3.7001 eV/atom (perovskite, 298 K).", "Measured: optical gap 7.08 eV (host exciton energy).", "Measured: volume 10.38 Å³/atom (295 K, diffraction)."], "structure": {"cell": {"a": 5.307, "b": 7.444, "c": 5.247}, "sites": [["Gd", "4c", 0.0396, 0.25, 0.4911], ["Al", "4a", 0, 0, 0], ["O", "4c", 0.4849, 0.25, 0.5742], ["O", "8d", 0.2147, 0.5395, 0.7152]], "relaxed_in": "r²SCAN", "before_relaxation": {"source": "a measured one from the Crystallography Open Database", "space_group": "Pnma", "cell": {"a": 5.305, "b": 7.449, "c": 5.254}, "sites": [["Gd", "4c", 0.0378, 0.25, 0.4919], ["Al", "4a", 0, 0, 0], ["O", "4c", 0.4861, 0.25, 0.5721], ["O", "8d", 0.215, 0.5382, 0.7153]]}}, "notes_on_the_results": {"notes": ["Through its 10 O, Gd shares faces with 2 Gd and 4 Al, edges with 4 Gd and 4 Al, and corners with 8 Gd. Through its 6 O, Al shares faces with 4 Gd, edges with 4 Gd, and corners with 6 Al (Al–O–Al 156°).", "Another structure of this formula, one built by analogy with a form of LaAlO₃, in space group Imma, lies 9 meV per atom above the crystal.", "The relaxed crystal is itself among the listed phases, one from the Materials Project, and the Materials Project or the COD lists a sample in its space group.", "The band gap is indirect, from the zone-boundary point k = (0.5, 0, 0.5) to the zone-boundary point k = (0.5, 0, 0). The least direct gap lies at Γ. Here k is in the reciprocal axes of the conventional cell."]}, "run_times": {"relaxation_and_ground_state": ["r²SCAN single point, 11 runs (20 atoms, spin-polarised): from 13 s (54 k-points, light settings) to 69 s (200 k-points) on 4 vCPUs, summing to 4.0 min.", "r²SCAN single point, 9 runs (spin-polarised): from 7 s (40 atoms, 3×3×3 k-mesh, light settings) to 21 s (20 atoms, 200 k-points) on 16 vCPUs (AMD EPYC), summing to 96 s.", "r²SCAN relaxation (20 atoms, 54 k-points, spin-polarised, 6 steps): 8 s on 16 vCPUs (AMD EPYC).", "r²SCAN single point with band energies (20 atoms, 200 k-points, bands at 81 k-points, spin-polarised): 32 s on 16 vCPUs (AMD EPYC).", "r²SCAN single point with band energies, 2 runs (20 atoms, 200 k-points, spin-polarised): 1.7 min (bands at 22 k-points) and 2.5 min (bands at 18 k-points) on 4 vCPUs (Intel Xeon Platinum 8488C).", "Together these used 69 vCPU-minutes."]}}